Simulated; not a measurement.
{"formula": "V3(P2S6)2", "space_group": "C2", "property": "plasma frequency and Fermi velocity", "method": {"name": "r²SCAN+rVV10", "program": "The DFT code and BoltzTraP2 26.3.1", "known_error": "In our tests on 28 metals, its plasma frequencies missed the measured ones by 13% in the median and were mostly too high, most of all in the magnets Fe and FeSn, at 1.7 and 2.6 times the measured."}, "notes": ["BoltzTraP2 interpolated the bands from 481 irreducible k-points. The sums over the Fermi surface are at 300 K, without spin–orbit coupling. The plasma frequency is Drude's, unscreened. All electrons are taken to have one mean free path λ, which isn't calculated. Correlations that make electrons heavier are left out.", "These are the figures of the magnetic order that is given, and can change much with that order.", "The remaining notes are on the crystal's structure and ground state.", "Without a U, r²SCAN+rVV10 can turn an insulating sulfide or selenide with moments into a metal, as r²SCAN did GaV₄S₈ in our tests, though most such metals had no gap in HSE06 either.", "r²SCAN+rVV10 can give a metal moments that are too large, or that the real one lacks, and can choose the wrong order."], "caution": "Some of these results are doubtful; see the notes after them.", "values": {"plasma_frequency_eV": 0.36, "rms_fermi_velocity_1e5_m_per_s": 0.64, "resistivity_times_mean_free_path_1e-16_ohm_m2": 262, "lowest_plasma_frequency_eV": 0.26, "highest_plasma_frequency_eV": 0.44, "resistivity_times_mean_free_path_along_best_axis_1e-16_ohm_m2": 196, "resistivity_times_mean_free_path_along_worst_axis_1e-16_ohm_m2": 415, "spin_polarisation_of_current_percent": 56}, "structure": {"cell": {"a": 5.885, "b": 10.238, "c": 12.879, "beta": 99.08}, "sites": [["V", "2a", 0, 0, 0], ["V", "2a", 0, 0.3347, 0], ["V", "2b", 0, 0.8404, 0.5], ["P", "4c", 0.0289, 0.6671, 0.0854], ["P", "4c", 0.031, 0.1632, 0.5849], ["S", "4c", 0.1014, 0.9886, 0.3757], ["S", "4c", 0.1201, 0.1675, 0.8767], ["S", "4c", 0.125, 0.4991, 0.8755], ["S", "4c", 0.1258, 0.6774, 0.3761], ["S", "4c", 0.126, 0.8355, 0.8764], ["S", "4c", 0.1521, 0.3197, 0.3761]], "relaxed_in": "r²SCAN+rVV10", "starting_structure": "a calculated one from the Materials Project"}, "ground_state": {"method": "r²SCAN+rVV10", "program": "dft", "energy_above_hull_meV_per_atom": 14, "magnetic_order": "ferrimagnetic", "kind_of_order_is_decided_in_this_method": false}, "notes_on_the_results": {"notes": ["The plasma frequency is 0.44 eV along b, 0.37 at 2° from the normal to the bc plane and 0.26 at 2° from c, with a root mean square of 0.36.", "The resistivity times λ is 196 × 10⁻¹⁶ Ω m² along b, 253 at 3° from the normal to the bc plane and 415 at 3° from c, with a harmonic mean of 262.", "The mean plasma frequency is 0.32 eV for the majority spin and 0.17 eV for the minority spin, which add in squares. In these sums the two spins have 0.15 and 0.09 states per eV and atom, with root-mean-square velocities of 0.72 and 0.50 × 10⁵ m/s. With one relaxation time, the current's spin polarisation is 56%, in favour of the majority spin.", "In this method it has few carriers, whose number rests on a slight overlap of the bands, so these figures are only rough.", "The remaining notes are on the crystal's structure and ground state.", "The magnetic order is undecided, since the lowest states are too close to rank with confidence."]}, "run_times": {"this_property": ["r²SCAN+rVV10 single point with band energies, 5 runs (19 atoms, 300 k-points, spin-polarised): from 70 s (bands at 78 k-points) to 3.4 min (bands at 320 k-points) on 16 vCPUs (AMD EPYC), summing to 11 min.", "BoltzTraP2, band interpolation and Boltzmann transport, 3 runs (19 atoms, 8 bands): from 3 s (78 irreducible k-points) to 3 s (481 irreducible k-points) on 4 vCPUs (Intel Xeon), summing to 9 s.", "Together these used 2.9 vCPU-hours."]}}